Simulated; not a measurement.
{"formula": "Ag2TaNbO6", "space_group": "P2_12_12", "property": "electric field gradients and quadrupole couplings", "method": {"name": "r²SCAN", "program": "dft", "known_error": "In our tests on 74 crystals, 83 quadrupole couplings of various elements lay typically 10% from the measured ones, and within 25% four times in five, though small ones can be far off."}, "notes": ["The gradients are for atoms at rest. Vzz is the tensor's principal value of largest size. A coupling is the size of eQVzz/h, for the isotope's tabulated quadrupole moment Q (Stone, IAEA, INDC(NDS)-0833, 2021). A site's number counts its element's sites in the structure's order.", "Spin–orbit coupling is left out, which can move the gradients at and beside Ta. In our tests it moved some heavy elements' by next to nothing, and Bi's in Bi₂Se₃ by over half.", "The remaining notes are on the crystal's structure and ground state.", "r²SCAN puts Cu's and Ag's filled d levels too high, so such a compound's gap is typically 0.8 to 1.5 eV too narrow, and can close."], "caution": "Some of these results are doubtful; see the notes after them.", "values": {"sites": {"Ag1": {"Vzz_1e21_V_per_m2": 4.5, "asymmetry": 0.06}, "Ag2": {"Vzz_1e21_V_per_m2": 4.97, "asymmetry": 0.09}, "Ag3": {"Vzz_1e21_V_per_m2": 3.49, "asymmetry": 0.67}, "Ta": {"Vzz_1e21_V_per_m2": 5.04, "asymmetry": 0.69, "isotope": "181Ta", "quadrupole_coupling_size_MHz": 386, "highest_NQR_line_MHz": 78.6}, "Nb": {"Vzz_1e21_V_per_m2": 1.86, "asymmetry": 0.87, "Vzz_axis": "at 34° to its shortest bond (to O)", "isotope": "93Nb", "quadrupole_coupling_size_MHz": 14.4, "highest_NQR_line_MHz": 2.25}, "O1": {"Vzz_1e21_V_per_m2": -1.4, "asymmetry": 0.8, "isotope": "17O", "quadrupole_coupling_size_MHz": 0.866, "highest_NQR_line_MHz": 0.237}, "O2": {"Vzz_1e21_V_per_m2": 1.64, "asymmetry": 0.85, "isotope": "17O", "quadrupole_coupling_size_MHz": 1.01, "highest_NQR_line_MHz": 0.275}, "O3": {"Vzz_1e21_V_per_m2": 1.27, "asymmetry": 0.91, "isotope": "17O", "quadrupole_coupling_size_MHz": 0.787, "highest_NQR_line_MHz": 0.211}, "O4": {"Vzz_1e21_V_per_m2": 0.99, "asymmetry": 0.92, "isotope": "17O", "quadrupole_coupling_size_MHz": 0.614, "highest_NQR_line_MHz": 0.165}, "O5": {"Vzz_1e21_V_per_m2": 1.05, "asymmetry": 0.81, "isotope": "17O", "quadrupole_coupling_size_MHz": 0.652, "highest_NQR_line_MHz": 0.178}, "O6": {"Vzz_1e21_V_per_m2": -0.83, "asymmetry": 0.6, "isotope": "17O", "quadrupole_coupling_size_MHz": 0.513, "highest_NQR_line_MHz": 0.145}, "O7": {"Vzz_1e21_V_per_m2": -0.81, "asymmetry": 0.65, "isotope": "17O", "quadrupole_coupling_size_MHz": 0.498, "highest_NQR_line_MHz": 0.14}}}, "structure": {"cell": {"a": 5.608, "b": 15.649, "c": 5.544}, "sites": [["Ag", "2a", 0, 0, 0.2442], ["Ag", "2b", 0, 0.5, 0.2453], ["Ag", "4c", 0.0201, 0.2503, 0.2418], ["Ta", "4c", 0.0198, 0.375, 0.746], ["Nb", "4c", 0.0206, 0.1251, 0.7461], ["O", "2a", 0, 0, 0.808], ["O", "2b", 0, 0.5, 0.8078], ["O", "4c", 0.0177, 0.7499, 0.6934], ["O", "4c", 0.2115, 0.3897, 0.4644], ["O", "4c", 0.2122, 0.1105, 0.4648], ["O", "4c", 0.2217, 0.6394, 0.0337], ["O", "4c", 0.2214, 0.8601, 0.0353]], "relaxed_in": "r²SCAN", "starting_structure": "a calculated one from the Alexandria database"}, "ground_state": {"method": "r²SCAN", "program": "dft", "energy_above_hull_meV_per_atom": 10, "magnetic_order": "none"}, "notes_on_the_results": {"notes": ["By Löwdin's projections, Nb's d orbitals hold 3.05 electrons, and dxy + dx²−y² − (dxz + dyz)/2 − dz² is +0.01, with z along the axis of Vzz. These counts move charge from anions to cations, so they compare only between sites with like neighbours, and to about 0.03 electron. A positive imbalance makes Vzz more positive, but uneven p orbitals, which aren't counted, often outweigh it.", "Where the asymmetry is near 1, Vzz's sign and axis say little.", "The remaining notes are on the crystal's structure and ground state.", "Learned potentials relaxed some other structures of this formula and put them higher, and DFT didn't calculate them, so one may still be lower."]}, "run_times": {"this_property": ["r²SCAN single point with electric field gradients (40 atoms, 100 k-points): 63 s on 16 vCPUs (Intel Xeon).", "r²SCAN single point (40 atoms, 100 k-points): 85 s on 16 vCPUs (Intel Xeon).", "Together these used 39 vCPU-minutes."]}}